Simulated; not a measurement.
{"property": "hyperfine couplings of a paramagnetic defect, as ESR and ENDOR would see them", "host": "anatase TiO₂", "formula": "TiO2", "defect": "vanadium (V, which isn't a vacancy) on a site of Ti", "symbol": "V_Ti", "charge": 0, "spin_S": "1/2", "method": "Every coupling is calculated by DFT, and not measured, in the plane-wave PAW program VASP 6.6.1 (a patched build), with the tensors as in Szász, Hornos, Marsman and Gali (Phys. Rev. B 88, 075202). Each is under its method's name: the screened hybrid HSE06; DD-PBE0, an unscreened hybrid with a share of 1/ε∞ = 0.166 of exact exchange (with ε∞ from r²SCAN in our DFT code); the meta-GGA r²SCAN; or the GGA PBEsol. With less exact exchange a trapped carrier tends to spread further. The cell has 162 sites, on r²SCAN's lattice from our DFT code, with the Γ point alone, a cutoff of 400 eV and the PAW files O, Ti_sv and V_pv. The starting structure and the spin came from an earlier search over sites, shapes and spins, in r²SCAN and HSE06 in our DFT code. HSE06 relaxed it at that spin, aiming at forces under 0.05 eV/Å. Each method was then made self-consistent at that one structure and spin, from HSE06's orbitals. The contact term includes VASP's perturbative term for the core's polarisation at O, Ti and V, which VASP finds with a GGA's potential in every method. The calculation is scalar-relativistic, with no spin–orbit coupling, and so has no g shift and no orbital term. It has no vibrations either. Nuclear spins, moments and abundances are from EasySpin's table, after Stone (IAEA INDC(NDS)-0658 and 0650). For V the quadrupole moment is from Stone's later table (INDC(NDS)-0833).", "lab_check": "For transition-metal guests' own nuclei, the method missed its check against 28 measured couplings: HSE06's median error in a coupling's size was 39%, with 8 within 30%. DD-PBE0's was 39%, r²SCAN's 51% and PBEsol's 48%. Even the 16 d³ and d⁵ ions of V to Fe, which have little orbital moment, were all too small in size in HSE06, by 30 to 57%. The 5 d⁷ and d⁸ ions of Co, Ni and Cu, whose orbital term is left out, were all too large, by 15 to 216%. For nuclei other than transition-metal guests' own, the method passed its check against 73 measured couplings of 45 centres: HSE06's median error in a coupling's size was 7%, with 65 within 30%. DD-PBE0's was 7%, r²SCAN's 10% and PBEsol's 19%. HSE06's median error in 16 measured quadrupole couplings' sizes was 8%, and 58 of 71 centres had the point group of their source's model. Signs weren't checked, and many of the measured values were read from abstracts or from others' tables. Another 8 measured centres have no finished calculation.", "known_error": "In tests in HSE06 on a few centres, the largest coupling of the atom with the most spin changed by up to 7% in a cell twice as large (5 centres, in SiC, AlN, Si₃N₄ and HfO₂), by up to 3% with a higher cutoff and finer grids (9 centres), and by under 1% when relaxed further (10). In the first two of those tests, weaker couplings changed by up to 11% and 6%. All of those were at the Γ point. For five more centres in smaller cells of InGaZnO₄, In₂O₃ and ZnO, three of them at a mean-value point, the higher cutoff and finer grids changed none by over 4%. In narrower gaps the spin reaches further, and the errors are larger: for Se⁺ in Si, in PBEsol, 512 sites on a mesh changed the nearest Si's coupling by about 20%, and a weaker one by over a factor of two. Each PAW file was tested on a few small radicals or free ions, against all-electron X2C in PySCF in the same functional, with the coupling's operator by our own code. Each isotope below has VASP's error in a for the worst test with s-like spin, and for the worst with pure p or d spin, whose a comes from polarisation alone, where there was such a test. Those errors are percentages of the all-electron HSE06 value, and a positive one lies on the side away from zero. With p or d spin, much of r²SCAN's and PBEsol's difference from HSE06 in a is this error in the core's treatment, so b and the atoms' spins compare the functionals more fairly. The field gradients weren't tested in that way. Quadrupole couplings of B, Zn, Ga, Ge and In may be somewhat off. Searching 47 defects again, with three times the random moves, found a state that was over 0.1 eV lower at 5 of their 154 stable charges (3%), all in oxides.", "definitions": "Couplings are for H = S·A·I, with the state's whole spin S, and include the sign of the isotope's magnetic moment. The isotropic part a is the contact term. The axial part b is half of the dipolar principal value of largest size, so an axial tensor has a + 2b along its axis and a − b across it. At g = 2, 28.0 MHz splits a line by 1 mT. Vzz is the electric field gradient's principal value of largest size, and η is |Vxx − Vyy|/|Vzz|. In the methods other than HSE06, b and Vzz are from the principal values whose axes lie nearest to HSE06's. An atom's spin is the net spin, in electrons, of all the space that is nearer to it than to any other atom, so a vacancy's is shared among its neighbours. The parts by angular momentum are those within its PAW sphere, which misses much of a diffuse orbital and can take in some of a neighbour's. Places are in Å from the defect's middle. They and the axes are in the Cartesian frame of the primitive cell below. A small v is a vacancy.", "notes": ["Spin lies in the d shell of V. Except in high-spin d⁵ and octahedral d³, the missing orbital term can change its couplings by up to a factor of three, or even their sign."], "structure_in_HSE06": {"in_words": "One V lies on a 6-fold site of Ti, with 6 O at 1.77 to 2.08 Å.", "atoms_as_element_x_y_z_spin": ["V 0.00 0.00 0.00 0.97", "O -1.72 0.00 0.43 -0.04", "O 0.10 0.00 -1.87 -0.01", "O 0.12 -1.91 -0.35 0.02", "O 0.12 1.91 -0.35 0.02", "O 1.95 0.00 0.47 0.00", "O 0.08 0.00 2.07 0.02"]}, "spin_on_all_atoms_by_element": {"HSE06": {"O": 0.0, "Ti": 0.03, "V": 0.97}, "DD-PBE0": {"O": 0.0, "Ti": 0.04, "V": 0.96}, "r²SCAN": {"O": -0.01, "Ti": 0.07, "V": 0.95}, "PBEsol": {"O": 0.0, "Ti": 0.2, "V": 0.79}}, "isotopes": {"⁵¹V": {"I": "7/2", "γ/2π_MHz/T": 11.213, "Q_barn": -0.052, "natural_abundance_percent": 99.75, "tests_on_radicals": {"with pure d spin": {"all_electron_a_in_HSE06_MHz": -278, "VASP's_error_percent": {"HSE06": 1, "PBEsol": 5}}}}, "¹⁷O": {"I": "5/2", "γ/2π_MHz/T": -5.774, "Q_barn": -0.0256, "natural_abundance_percent": 0.038, "tests_on_radicals": {"with s-like spin": {"all_electron_a_in_HSE06_MHz": -275, "VASP's_error_percent": {"HSE06": 3, "r²SCAN": 15, "PBEsol": 6}}, "with pure p spin": {"all_electron_a_in_HSE06_MHz": -58.8, "VASP's_error_percent": {"HSE06": 5, "r²SCAN": 69, "PBEsol": 19}}, "VASP's_error_in_b_in_HSE06_percent": 2}}, "⁴⁷Ti": {"I": "5/2", "γ/2π_MHz/T": -2.404, "Q_barn": 0.302, "natural_abundance_percent": 7.44, "tests_on_radicals": {"with pure d spin": {"all_electron_a_in_HSE06_MHz": 54.8, "VASP's_error_percent": {"HSE06": 21, "r²SCAN": -7}}, "with s-like spin": {"all_electron_a_in_HSE06_MHz": -40.1, "VASP's_error_percent": {"HSE06": -18, "r²SCAN": 28, "PBEsol": -20}}, "VASP's_error_in_b_in_HSE06_percent": 6}}}, "about_the_shells": "No symmetry was imposed on the runs. The approximate point group has those of the crystal's operations that keep the nearby atoms within 0.07 Å (0.2 Å in a flexible network, if its bonds match), and the main spins and their couplings within 15%, in HSE06 or on a mesh if one was run. Spins and tensors are averaged over it, since the supercell and its k-point often have less symmetry than the defect. Where they split like nuclei by more than that, the group found is too low. A shell is the nuclei of one element that lie about as far from the defect's middle and whose principal values match within about 5% of the largest, by symmetry or by chance. Its values are their mean, and its place, neighbours and axis are those of one of them. Only the defect's own atoms, those with the most spin and the most strongly coupled are given, and none that lies nearly as close to the defect's image in the next cell. The values are for one frozen structure, whose spin can be gathered on fewer atoms than ESR finds. A real centre that hops or tunnels between like distortions shows their average, and one on another of the host's sites may differ.", "approximate_point_group": "Cs", "shells": [{"nucleus": "⁵¹V", "count": 1, "role": "the defect's own and the one with the most spin in HSE06", "place_Å": "0.00 0.00 0.00", "neighbours": "6 O at 1.77 to 2.08 Å", "spin_on_each_atom": {"HSE06": 0.973, "DD-PBE0": 0.956, "r²SCAN": 0.948, "PBEsol": 0.793}, "spin_in_its_sphere_in_HSE06": {"s": 0.006, "p": 0.008, "d": 0.96}, "isotropic_a_MHz": {"HSE06": -131, "DD-PBE0": -128, "PBEsol": -99.0}, "core's_part_of_a_in_HSE06_MHz": -248, "axial_b_MHz": {"HSE06": -112, "DD-PBE0": -109, "r²SCAN": -100, "PBEsol": -86.1}, "principal_values_in_HSE06_MHz": [-355, -21.6, -17.6], "axis_of_b_in_HSE06": "0.92 0.00 -0.40", "quadrupole_coupling_eQVzz/h_MHz": {"HSE06": -7.73, "DD-PBE0": -7.14, "r²SCAN": -6.26, "PBEsol": -4.74}, "η_in_HSE06": 0.05}, {"nucleus": "¹⁷O", "count": 1, "place_Å": "-1.72 0.00 0.43", "from_the_nearest_atom_with_the_most_spin_Å": 1.77, "neighbours": "1 V at 1.77 Å and 2 Ti at 2.05 to 2.07 Å", "spin_on_each_atom": {"HSE06": -0.04, "DD-PBE0": -0.038, "r²SCAN": -0.045, "PBEsol": -0.027}, "spin_in_its_sphere_in_HSE06": {"s": -0.001, "p": -0.04}, "isotropic_a_MHz": {"HSE06": 8.06, "DD-PBE0": 6.69, "r²SCAN": 9.43, "PBEsol": 4.55}, "core's_part_of_a_in_HSE06_MHz": -6.62, "axial_b_MHz": {"HSE06": 1.79, "DD-PBE0": 1.8, "r²SCAN": 1.78, "PBEsol": 1.13}, "principal_values_in_HSE06_MHz": [11.6, 7.81, 4.72], "quadrupole_coupling_eQVzz/h_MHz": {"HSE06": -1.66, "DD-PBE0": -1.53, "r²SCAN": -1.43, "PBEsol": -1.31}, "η_in_HSE06": 0.14}, {"nucleus": "¹⁷O", "count": 1, "place_Å": "0.10 0.00 -1.87", "from_the_nearest_atom_with_the_most_spin_Å": 1.87, "neighbours": "1 V at 1.87 Å and 2 Ti at 1.97 to 1.98 Å", "spin_on_each_atom": {"HSE06": -0.005, "DD-PBE0": -0.004, "r²SCAN": -0.007, "PBEsol": -0.006}, "spin_in_its_sphere_in_HSE06": {"s": -0.001, "p": -0.012}, "isotropic_a_MHz": {"HSE06": 3.8, "DD-PBE0": 3.36, "r²SCAN": 2.51, "PBEsol": 2.46}, "core's_part_of_a_in_HSE06_MHz": -1.83, "axial_b_MHz": {"HSE06": -3.94, "DD-PBE0": -3.84, "r²SCAN": -3.7, "PBEsol": -3.08}, "principal_values_in_HSE06_MHz": [10.5, 4.99, -4.08], "axis_of_b_in_HSE06": "0.00 1.00 0.00", "quadrupole_coupling_eQVzz/h_MHz": {"HSE06": 0.95, "DD-PBE0": 0.79, "r²SCAN": 0.68, "PBEsol": 0.52}, "η_in_HSE06": 0.09}, {"nucleus": "¹⁷O", "count": 2, "place_Å": "0.12 -1.91 -0.35", "from_the_nearest_atom_with_the_most_spin_Å": 1.95, "neighbours": "2 Ti at 1.91 to 1.97 Å and 1 V at 1.95 Å", "spin_on_each_atom": {"HSE06": 0.016, "DD-PBE0": 0.017, "r²SCAN": 0.016, "PBEsol": 0.014}, "spin_in_its_sphere_in_HSE06": {"p": 0.004}, "isotropic_a_MHz": {"HSE06": 2.17, "DD-PBE0": 2.05, "r²SCAN": -0.7, "PBEsol": 3.52}, "core's_part_of_a_in_HSE06_MHz": 0.88, "axial_b_MHz": {"HSE06": -3.65, "DD-PBE0": -3.59, "r²SCAN": -3.25, "PBEsol": -2.73}, "principal_values_in_HSE06_MHz": [6.61, -5.14, 5.03], "axis_of_b_in_HSE06": "0.44 -0.43 0.79", "quadrupole_coupling_eQVzz/h_MHz": {"HSE06": -1.86, "DD-PBE0": -1.77, "r²SCAN": -1.62, "PBEsol": -1.65}, "η_in_HSE06": 0.36}, {"nucleus": "¹⁷O", "count": 1, "place_Å": "0.08 0.00 2.07", "from_the_nearest_atom_with_the_most_spin_Å": 2.08, "neighbours": "2 Ti at 1.88 to 1.90 Å and 1 V at 2.08 Å", "spin_on_each_atom": {"HSE06": 0.017, "DD-PBE0": 0.017, "r²SCAN": 0.015, "PBEsol": 0.01}, "spin_in_its_sphere_in_HSE06": {"p": 0.006}, "isotropic_a_MHz": {"HSE06": 0.35, "DD-PBE0": 0.51, "r²SCAN": -1.51, "PBEsol": 1.17}, "core's_part_of_a_in_HSE06_MHz": 1.3, "axial_b_MHz": {"HSE06": -3.15, "DD-PBE0": -2.96, "r²SCAN": -2.46, "PBEsol": -1.71}, "principal_values_in_HSE06_MHz": [-5.96, 4.1, 2.91], "axis_of_b_in_HSE06": "0.00 1.00 0.00", "quadrupole_coupling_eQVzz/h_MHz": {"HSE06": 1.79, "DD-PBE0": 1.6, "r²SCAN": 1.38, "PBEsol": 1.0}, "η_in_HSE06": 0.37}, {"nucleus": "⁴⁷Ti", "count": 2, "place_Å": "0.11 -1.92 -2.32", "from_the_nearest_atom_with_the_most_spin_Å": 3.01, "neighbours": "6 O at 1.90 to 1.99 Å", "spin_on_each_atom": {"HSE06": 0.004, "DD-PBE0": 0.005, "r²SCAN": 0.007, "PBEsol": 0.008}, "spin_in_its_sphere_in_HSE06": {"s": 0.001, "p": 0.001, "d": 0.003}, "isotropic_a_MHz": {"HSE06": -4.67, "DD-PBE0": -4.78, "r²SCAN": -5.03, "PBEsol": -3.51}, "core's_part_of_a_in_HSE06_MHz": 0.2, "axial_b_MHz": {"HSE06": -0.34, "DD-PBE0": -0.34, "r²SCAN": -0.3, "PBEsol": -0.23}, "principal_values_in_HSE06_MHz": [-5.36, -4.55, -4.11], "axis_of_b_in_HSE06": "-0.07 0.66 0.74", "quadrupole_coupling_eQVzz/h_MHz": {"HSE06": 4.08, "DD-PBE0": 4.15, "r²SCAN": 4.51, "PBEsol": 5.57}, "η_in_HSE06": 0.21}, {"nucleus": "¹⁷O", "count": 1, "place_Å": "1.95 0.00 0.47", "from_the_nearest_atom_with_the_most_spin_Å": 2.0, "neighbours": "2 Ti at 1.91 to 1.96 Å and 1 V at 2.00 Å", "spin_on_each_atom": {"HSE06": -0.001, "DD-PBE0": -0.001, "r²SCAN": -0.003, "PBEsol": 0.001}, "spin_in_its_sphere_in_HSE06": {"s": -0.001, "p": -0.007}, "isotropic_a_MHz": {"HSE06": 3.39, "DD-PBE0": 3.08, "r²SCAN": 2.92, "PBEsol": 3.36}, "core's_part_of_a_in_HSE06_MHz": -0.93, "axial_b_MHz": {"HSE06": -1.05, "DD-PBE0": -0.94, "r²SCAN": -0.83, "PBEsol": -0.59}, "principal_values_in_HSE06_MHz": [5.0, 3.9, 1.29], "axis_of_b_in_HSE06": "0.00 1.00 0.00", "quadrupole_coupling_eQVzz/h_MHz": {"HSE06": -1.94, "DD-PBE0": -1.85, "r²SCAN": -1.71, "PBEsol": -1.71}, "η_in_HSE06": 0.52}, {"nucleus": "⁴⁷Ti", "count": 2, "place_Å": "0.11 3.77 0.08", "from_the_nearest_atom_with_the_most_spin_Å": 3.77, "neighbours": "6 O at 1.90 to 1.99 Å", "spin_on_each_atom": {"HSE06": 0.005, "DD-PBE0": 0.006, "r²SCAN": 0.01, "PBEsol": 0.019}, "spin_in_its_sphere_in_HSE06": {"d": 0.005}, "isotropic_a_MHz": {"HSE06": -0.66, "DD-PBE0": -0.62, "r²SCAN": -0.63, "PBEsol": 0.37}, "core's_part_of_a_in_HSE06_MHz": 0.3, "axial_b_MHz": {"HSE06": -0.24, "DD-PBE0": -0.27, "r²SCAN": -0.3, "PBEsol": -0.38}, "principal_values_in_HSE06_MHz": [-1.14, -0.46, -0.38], "axis_of_b_in_HSE06": "-0.24 0.97 -0.09", "quadrupole_coupling_eQVzz/h_MHz": {"HSE06": 6.75, "DD-PBE0": 6.84, "r²SCAN": 7.23, "PBEsol": 7.41}, "η_in_HSE06": 0.7}], "agreement_between_methods": {"about": "Each is against HSE06. The overlap is 1 − Σ|s − s′|/Σ(|s| + |s′|) over all atoms, and is 1 where their spins are the same. The counts and the mean are over the shells above that have a principal value of 5 MHz or more in HSE06, and the mean is of the changes' sizes, in the principal value whose axis lies nearest to that of HSE06's largest.", "DD-PBE0": {"overlap_of_the_atoms'_spins": 0.98, "shells_with_the_same_sign_of_a": "6 of 6", "same_strongest_shell": true, "mean_change_in_the_largest_principal_value_percent": 5}, "r²SCAN": {"overlap_of_the_atoms'_spins": 0.97, "shells_with_the_same_sign_of_a": "4 of 6", "same_strongest_shell": true, "mean_change_in_the_largest_principal_value_percent": 14}, "PBEsol": {"overlap_of_the_atoms'_spins": 0.82, "shells_with_the_same_sign_of_a": "6 of 6", "same_strongest_shell": true, "mean_change_in_the_largest_principal_value_percent": 31}}, "host_crystal": {"space_group": "I4_1/amd", "primitive_cell_Å": ["-3.7775 0.0000 0.0000", "0.0000 -3.7775 0.0000", "1.8888 1.8888 4.7904"], "supercell_matrix": [[2, -1, 2], [1, -2, -2], [4, 1, 1]], "nearest_image_Å": 12.8}, "run_times": ["a rough start in PBEsol or PBEsol+U, an HSE06 relaxation, and the couplings in HSE06 and then in the three other methods, in VASP (162 atoms): 14,228 s on 16 vCPUs (Intel Xeon)."]}